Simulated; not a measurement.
{"title": "Sn (second layer) + Si (top layer) → Sn (top layer) + Si (second layer), on Si(001)-2×1, strained by +1.5% in its plane", "sort": "direct exchange between the top two layers", "process": "epitaxy on Si from the vapour, or its doping, pretreatment or contamination", "equation": "Sn (second layer) + Si (top layer) → Sn (top layer) + Si (second layer)", "surface": "Si(001)-2×1, strained by +1.5% in its plane: rows of dimers, eight to a cell. It is clean.", "series": [{"series": "direct exchange between the top two layers, as the dopant changes (crystal: Si; face: (001)-2×1; cover: none; strain: strained by +1.5% in its plane)", "what_changes": "the dopant", "here": "Sn"}, {"series": "direct exchange between the top two layers, as the strain changes (dopant: Sn; crystal: Si; face: (001)-2×1; cover: none)", "what_changes": "the strain", "here": "strained by +1.5% in its plane"}, {"series": "direct exchange between the top two layers, as the cover changes (dopant: Sn; crystal: Si; face: (001)-2×1; strain: strained by +1.5% in its plane)", "what_changes": "the cover", "here": "none"}], "method": {"slab": "The slab has 7 atomic layers, and was built, before its strain, at the bulk's r²SCAN+rVV10 lattice constants. Its lowest two layers are held, as is the underside's ending of H. The top's reconstruction and cover were chosen, and weren't tested against others. For this record DFT relaxed all but the 64 held atoms of the slab's 144 (SnSi₁₁₁H₃₂), in a periodic cell of 15.61 by 15.61 Å at 90° (2.44 nm²) that is 22.5 Å high.", "dft": "Plane-wave PAW DFT in our DFT code, with a cutoff of 510 eV (around which the plane waves fade out), the single k-point (0.25, 0.25), Gaussian smearing of 0.02 eV and a dipole correction. Structures were converged on r²SCAN+rVV10's own forces, to 0.03 eV/Å unless a doubt says otherwise, by our optimiser, in which a learned potential only chooses the next point. Each energy is then a single point with a search for lower electronic states, magnetic ones included. The values in HSE06-D3(BJ), rev-vdW-DF2 and RPBE are such single points on r²SCAN+rVV10's structures, and not those methods' own minima or saddles. RPBE has no dispersion term, so can put a state that dispersion binds, as it does a large adsorbed molecule, far too high.", "search": "Paths were searched with the potential PET-MAD (PET-MAD-S 1.6, learned from r²SCAN without spin), with D3(BJ) added. It relaxed 32 chains of images to 2 given ends, and found 32 paths, repeats included. 4 of the lowest paths were then tried in DFT. The record gives one that runs downhill from the gas if there is one, and otherwise the lowest, preferring those without side reactions. Each saddle has a negative curvature in DFT, and was followed down on both sides. A lower path, or another reaction altogether, may exist.", "zero_point_terms": "They are harmonic, from the vibrations of 7 atoms at and around the reacting bonds, with all the others held. Each is for r²SCAN+rVV10's own states, and needn't suit a method whose value is between others.", "warnings": "The optimiser's points go through the program's interface for dynamics, which can warn of a trajectory's energy whenever the search jumps to an unrelated structure. A real change of electronic state at a given structure shows against its single point, and is then listed as a doubt."}, "known_errors": ["This sort of step hasn't been checked against measurements. Where 17 of our saddles' energies from the gas were set against experiments, mostly for small molecules on silicon and metals, r²SCAN+rVV10 was off by 0.38 eV on average (70% of their mean size), and too low in 16. On the same structures the error was 0.30 eV (55%) in rev-vdW-DF2, 0.28 eV (51%) in RPBE.", "In 94 random steps of this kind, a second search with two to four times the tries found a path more than 0.1 eV lower, or one with no barrier, in 6, where barriers averaged 1.0 eV. Six slower ones hadn't ended, and neither search can find a mechanism that wasn't among its routes.", "On our structures, mostly of non-metals, VASP's single points repeated 133 of r²SCAN+rVV10's barriers to 0.008 eV on average (1% of their mean size), and 159 reaction energies to 0.012 eV (1%). A finer k-mesh moved such values by under 0.01 eV on average (under 1%), and by 0.17 eV at most.", "Energies are electronic ones, extrapolated to no smearing, with no zero-point, thermal or entropy terms and no spin–orbit coupling. They hold for this slab and coverage, and the slab's size wasn't varied for this case."], "doubts": ["Some of these results are doubtful; see the notes after them."], "reacting_bonds": {"site_and_mechanism": "the two bonded atoms swap places directly, with no adatom or vacancy to help"}, "outcome": "6 saddles were found on the path.", "values": [{"quantity": "barrier", "definition": "The energy of saddle 2 less that of the surface before the step. It's the path's largest rise from a minimum to a later saddle.", "eV": {"r²SCAN+rVV10": 1.29, "HSE06-D3(BJ)": 1.34, "rev-vdW-DF2": 0.99, "RPBE": 1.01}, "agreement": "The slab's 3 methods with dispersion span 0.35 eV, or 27% of r²SCAN+rVV10's value.", "zero_point_term_to_add_eV": {"r²SCAN+rVV10": -0.03}}, {"quantity": "reverse barrier", "definition": "The energy of saddle 2 less that of intermediate 4. It's the largest such rise on the way back from the path's end.", "eV": {"r²SCAN+rVV10": 1.73, "HSE06-D3(BJ)": 1.71, "rev-vdW-DF2": 1.49, "RPBE": 1.49}, "agreement": "The slab's 3 methods with dispersion span 0.24 eV, or 14% of r²SCAN+rVV10's value.", "zero_point_term_to_add_eV": {"r²SCAN+rVV10": -0.04}}, {"quantity": "reaction energy", "definition": "The energy of the path's end less that of the surface before the step. It's negative where the step releases energy. The product is the minimum in which this path ends, and may not be the lowest.", "eV": {"r²SCAN+rVV10": -0.41, "HSE06-D3(BJ)": -0.35, "rev-vdW-DF2": -0.42, "RPBE": -0.46}, "agreement": "The slab's 3 methods with dispersion agree on the sign, and span 0.07 eV, or 17% of r²SCAN+rVV10's value. RPBE, without dispersion, has the same sign as r²SCAN+rVV10.", "zero_point_term_to_add_eV": {"r²SCAN+rVV10": 0.0}}, {"quantity": "reaction energy to the lowest product found", "definition": "The same equation's energy, to the lowest product of a separate search over sites and conformers, which was built by rule and relaxed by DFT. No path to that product was calculated. This case's series take this value. In it Sn23 is bonded to Si8, Si19 and Si7; Si7 is bonded to Si11, Si39, Si38 and Sn23.", "eV": {"r²SCAN+rVV10": -0.63, "HSE06-D3(BJ)": -0.59, "rev-vdW-DF2": -0.69, "RPBE": -0.72}, "agreement": "The slab's 3 methods with dispersion agree on the sign, and span 0.10 eV, or 16% of r²SCAN+rVV10's value. RPBE, without dispersion, has the same sign as r²SCAN+rVV10."}], "rate_constants": {"about": "log₁₀ of rates in s⁻¹ over one saddle at one site, by harmonic transition-state theory. Each takes its method's energies, and r²SCAN+rVV10's quantum vibrations of the atoms that the zero-point terms cover, with those under 50 cm⁻¹ raised to that. The spread is that of the methods with dispersion. It isn't the whole error, since tunnelling, other paths, anharmonic motion and the other atoms' entropy are left out. None is given where a barrier is too low for the theory, or from a molecule that the method binds by under 3kT. They haven't been checked against measurements, and aren't rates of growth or etching.", "tables": [{"of": "From the surface before the step over saddle 2.", "rates": [{"celsius": 400, "log10_per_second": {"r²SCAN+rVV10": 3.7, "HSE06-D3(BJ)": 3.2, "rev-vdW-DF2": 5.9, "RPBE": 5.7}, "spread_in_decades": 2.7}, {"celsius": 600, "log10_per_second": {"r²SCAN+rVV10": 5.9, "HSE06-D3(BJ)": 5.5, "rev-vdW-DF2": 7.6, "RPBE": 7.5}, "spread_in_decades": 2.1}, {"celsius": 800, "log10_per_second": {"r²SCAN+rVV10": 7.2, "HSE06-D3(BJ)": 7.0, "rev-vdW-DF2": 8.6, "RPBE": 8.5}, "spread_in_decades": 1.6}, {"celsius": 1000, "log10_per_second": {"r²SCAN+rVV10": 8.2, "HSE06-D3(BJ)": 8.0, "rev-vdW-DF2": 9.4, "RPBE": 9.3}, "spread_in_decades": 1.4}]}, {"of": "Backwards from intermediate 4 over saddle 2.", "rates": [{"celsius": 400, "log10_per_second": {"r²SCAN+rVV10": 0.4, "HSE06-D3(BJ)": 0.5, "rev-vdW-DF2": 2.2, "RPBE": 2.1}, "spread_in_decades": 1.8}, {"celsius": 600, "log10_per_second": {"r²SCAN+rVV10": 3.3, "HSE06-D3(BJ)": 3.4, "rev-vdW-DF2": 4.7, "RPBE": 4.7}, "spread_in_decades": 1.4}, {"celsius": 800, "log10_per_second": {"r²SCAN+rVV10": 5.2, "HSE06-D3(BJ)": 5.3, "rev-vdW-DF2": 6.3, "RPBE": 6.3}, "spread_in_decades": 1.1}, {"celsius": 1000, "log10_per_second": {"r²SCAN+rVV10": 6.4, "HSE06-D3(BJ)": 6.5, "rev-vdW-DF2": 7.4, "RPBE": 7.4}, "spread_in_decades": 1.0}]}]}, "notes": ["Where two minima follow each other on the path, the saddle between them wasn't located. They can differ in conformation or in bonding.", "HSE06-D3(BJ)'s values are less sure, since the program warned of the surface before the step, saddle 1, saddle 2, saddle 3, intermediate 4, saddle 4, saddle 5, saddle 6 and the path's end (dispersion reference change)."], "states": {"about": "All of these are r²SCAN+rVV10's, unless a key names another method. An atom's number is its place in the cell, and a bonded neighbour is any atom within about 1.3 times the sum of the covalent radii, which at a saddle can be a mere contact. Energies count from the surface before the step, with any arriving gas far away. An imaginary wavenumber is from DFT's curvature along a direction that the optimiser's model gave, so its size is a lower limit. Bader's charges are left out where their basins were doubtful, and on a slab with covalent bonds between like atoms, where their signs can mislead. Löwdin's are on another scale, and are too positive by the electrons that their orbitals miss, as their mean shows. Atoms' moments are Hirshfeld's. A slab's gap and edges are those of the whole thin slab at its k-points, surface states and underside included, so they aren't the material's own. Those points omit Γ, so they can overstate even the slab's gap, and serve only to compare states. The dipole is the whole cell's, and is positive where its positive end is on top.", "in_order": [{"state": "the surface before the step", "is": "a minimum", "energy_eV": 0.0, "bonded_neighbours_Å": {"Si11": "Si12 2.33, Si27 2.34, Sn23 2.55", "Sn23": "Si11 2.55, Si38 2.60, Si7 2.60, Si39 2.64"}, "loewdin_charges_e": {"Si11": 0.18, "Sn23": 0.19, "mean of all atoms": 0.04}, "gap_eV": {"r²SCAN+rVV10": 0.46, "HSE06-D3(BJ)": 0.84}, "band_edges_from_the_vacuum_eV": {"r²SCAN+rVV10": {"highest_filled": -5.29, "lowest_empty": -4.83}, "HSE06-D3(BJ)": {"highest_filled": -5.45, "lowest_empty": -4.61}}, "dipole_e_Å": -0.34}, {"state": "the path's start", "is": "a minimum", "energy_eV": 0.0}, {"state": "saddle 1", "is": "a saddle", "energy_eV": 0.75, "imaginary_wavenumber_per_cm": 52, "bonded_neighbours_Å": {"Si11": "Si12 2.37, Si27 2.40, Si39 2.46, Sn23 2.60", "Sn23": "Si7 2.58, Si11 2.60, Si38 2.71"}, "loewdin_charges_e": {"Si11": 0.01, "Sn23": 0.09, "mean of all atoms": 0.04}, "moments_muB": {"cell": 0.0, "Si12": -0.49, "Si8": 0.35, "Sn23": 0.21}, "gap_eV": {"r²SCAN+rVV10": 0.32, "HSE06-D3(BJ)": 0.57}, "dipole_e_Å": -0.23, "other_bonds_since_the_reactants": "Si11–Si39 formed, and Sn23–Si39 parted"}, {"state": "intermediate 1", "is": "a minimum", "energy_eV": 0.66, "other_bonds_since_the_reactants": "Si11–Si39 and Si12–Si39 formed, and Sn23–Si39 parted"}, {"state": "saddle 2", "is": "a saddle", "energy_eV": 1.29, "imaginary_wavenumber_per_cm": 17, "bonded_neighbours_Å": {"Si11": "Si39 2.44, Si38 2.51, Si27 2.52, Sn23 2.62", "Sn23": "Si7 2.59, Si11 2.62"}, "loewdin_charges_e": {"Si11": -0.01, "Sn23": 0.27, "mean of all atoms": 0.04}, "gap_eV": {"r²SCAN+rVV10": 0.4, "HSE06-D3(BJ)": 0.73}, "dipole_e_Å": -0.14, "other_bonds_since_the_reactants": "Si11–Si38 and Si11–Si39 formed, and Si11–Si12, Sn23–Si38 and Sn23–Si39 parted"}, {"state": "intermediate 2", "is": "a minimum", "energy_eV": 0.86, "other_bonds_since_the_reactants": "Si11–Si38, Si11–Si39, Si12–Sn23 and Si12–Si39 formed, and Si11–Si12, Sn23–Si38 and Sn23–Si39 parted"}, {"state": "intermediate 3", "is": "a minimum", "energy_eV": 0.79, "other_bonds_since_the_reactants": "Si11–Si38, Si11–Si39, Si12–Sn23 and Si15–Si43 formed, and Si11–Si12, Sn23–Si38 and Sn23–Si39 parted"}, {"state": "saddle 3", "is": "a saddle", "energy_eV": 0.89, "imaginary_wavenumber_per_cm": 98, "bonded_neighbours_Å": {"Si11": "Si39 2.37, Si38 2.43, Si7 2.66, Si27 2.91, Sn23 2.64", "Sn23": "Si11 2.64, Si7 2.78, Si12 2.82"}, "loewdin_charges_e": {"Si11": 0.01, "Sn23": 0.2, "mean of all atoms": 0.04}, "gap_eV": {"r²SCAN+rVV10": 0.32, "HSE06-D3(BJ)": 0.6}, "dipole_e_Å": -0.08, "other_bonds_since_the_reactants": "Si7–Si11, Si11–Si38, Si11–Si39, Si12–Sn23 and Si15–Si43 formed, and Si11–Si12, Sn23–Si38 and Sn23–Si39 parted"}, {"state": "intermediate 4", "is": "a minimum", "energy_eV": -0.44, "bonded_neighbours_Å": {"Si11": "Si39 2.35, Si7 2.38, Si38 2.40, Sn23 2.68", "Sn23": "Si12 2.66, Si27 2.68, Si11 2.68"}, "loewdin_charges_e": {"Si11": 0.01, "Sn23": 0.04, "mean of all atoms": 0.04}, "gap_eV": {"r²SCAN+rVV10": 0.4, "HSE06-D3(BJ)": 0.75}, "dipole_e_Å": -0.29, "other_bonds_since_the_reactants": "Si7–Si11, Si11–Si38, Si11–Si39, Si12–Sn23 and Sn23–Si27 formed, and Si7–Sn23, Si11–Si12, Si11–Si27, Sn23–Si38 and Sn23–Si39 parted"}, {"state": "saddle 4", "is": "a saddle", "energy_eV": -0.37, "imaginary_wavenumber_per_cm": 122, "bonded_neighbours_Å": {"Si11": "Si7 2.33, Si39 2.37, Si38 2.39, Sn23 2.67", "Sn23": "Si27 2.67, Si11 2.67, Si12 2.68"}, "loewdin_charges_e": {"Si11": -0.01, "Sn23": 0.04, "mean of all atoms": 0.04}, "moments_muB": {"cell": 0.0, "Si8": 0.44, "Si7": -0.43, "Si16": -0.34, "Si15": 0.31}, "gap_eV": {"r²SCAN+rVV10": 0.28, "HSE06-D3(BJ)": 0.58}, "dipole_e_Å": -0.21, "other_bonds_since_the_reactants": "Si7–Si11, Si11–Si38, Si11–Si39, Si12–Sn23 and Sn23–Si27 formed, and Si7–Sn23, Si11–Si12, Si11–Si27, Sn23–Si38 and Sn23–Si39 parted"}, {"state": "intermediate 5", "is": "a minimum", "energy_eV": -0.44, "other_bonds_since_the_reactants": "Si7–Si11, Si11–Si38, Si11–Si39, Si12–Sn23 and Sn23–Si27 formed, and Si7–Sn23, Si11–Si12, Si11–Si27, Sn23–Si38 and Sn23–Si39 parted"}, {"state": "saddle 5", "is": "a saddle", "energy_eV": -0.2, "imaginary_wavenumber_per_cm": 110, "bonded_neighbours_Å": {"Si11": "Si7 2.30, Si38 2.38, Si39 2.40, Sn23 2.62", "Sn23": "Si11 2.62, Si27 2.63, Si12 2.70"}, "loewdin_charges_e": {"Si11": -0.02, "Sn23": 0.11, "mean of all atoms": 0.04}, "moments_muB": {"cell": 0.0, "Si12": -0.52, "Si8": 0.42, "Sn23": 0.3, "Si7": -0.24}, "gap_eV": {"r²SCAN+rVV10": 0.26, "HSE06-D3(BJ)": 0.48}, "dipole_e_Å": -0.23, "other_bonds_since_the_reactants": "Si7–Si11, Si11–Si38, Si11–Si39, Si12–Sn23 and Sn23–Si27 formed, and Si7–Sn23, Si11–Si12, Si11–Si27, Sn23–Si38 and Sn23–Si39 parted"}, {"state": "intermediate 6", "is": "a minimum", "energy_eV": -0.23, "other_bonds_since_the_reactants": "Si7–Si11, Si11–Si38, Si11–Si39, Si12–Sn23 and Sn23–Si27 formed, and Si7–Sn23, Si11–Si12, Si11–Si27, Sn23–Si38 and Sn23–Si39 parted"}, {"state": "saddle 6", "is": "a saddle", "energy_eV": -0.17, "imaginary_wavenumber_per_cm": 107, "bonded_neighbours_Å": {"Si11": "Si7 2.32, Si38 2.38, Si39 2.38, Sn23 2.60", "Sn23": "Si11 2.60, Si27 2.60, Si12 2.71"}, "loewdin_charges_e": {"Si11": -0.02, "Sn23": 0.2, "mean of all atoms": 0.04}, "moments_muB": {"cell": 0.0, "Sn23": 0.47, "Si7": -0.4, "Si12": -0.2, "Si8": 0.14}, "gap_eV": {"r²SCAN+rVV10": 0.34, "HSE06-D3(BJ)": 0.58}, "dipole_e_Å": -0.24, "other_bonds_since_the_reactants": "Si7–Si11, Si11–Si38, Si11–Si39, Si12–Sn23 and Sn23–Si27 formed, and Si7–Sn23, Si11–Si12, Si11–Si27, Sn23–Si38 and Sn23–Si39 parted"}, {"state": "the path's end", "is": "a minimum", "energy_eV": -0.41, "bonded_neighbours_Å": {"Si11": "Si7 2.37, Si39 2.39, Si38 2.40, Sn23 2.58", "Sn23": "Si27 2.58, Si11 2.58, Si12 2.63"}, "loewdin_charges_e": {"Si11": 0.01, "Sn23": 0.41, "mean of all atoms": 0.04}, "gap_eV": {"r²SCAN+rVV10": 0.46, "HSE06-D3(BJ)": 0.83}, "dipole_e_Å": -0.28, "other_bonds_since_the_reactants": "Si7–Si11, Si11–Si38, Si11–Si39, Si12–Sn23 and Sn23–Si27 formed, and Si7–Sn23, Si11–Si12, Si11–Si27, Sn23–Si38 and Sn23–Si39 parted"}]}, "structures": {"about": "Positions in Å of the reacting groups and the atoms that hold them, with the vacuum along +z. The slab is periodic in its plane, so two bonded atoms may be printed a cell apart. The minima and saddles are r²SCAN+rVV10's.", "the path's start": "Si7 8.57 3.64 15.36; Si11 8.89 7.90 14.58; Si12 11.14 7.85 15.16; Sn23 7.81 5.68 13.94; Si27 7.96 9.87 13.72; Si38 5.70 5.85 12.44; Si39 9.80 5.87 12.21", "saddle 1": "Si7 8.67 3.76 14.56; Si11 8.71 7.41 14.16; Si12 10.95 7.75 14.83; Sn23 6.96 5.65 14.94; Si27 7.97 9.62 13.58; Si38 5.73 5.79 12.53; Si39 9.79 6.15 12.34", "saddle 2": "Si7 8.64 3.81 14.75; Si11 7.90 6.89 13.71; Si12 10.70 7.70 14.82; Sn23 7.07 5.57 15.82; Si27 7.84 9.40 13.52; Si38 5.90 6.00 12.49; Si39 9.73 6.01 12.37", "saddle 3": "Si7 8.65 4.17 14.87; Si11 7.95 6.44 13.67; Si12 10.90 7.58 14.83; Sn23 8.65 6.59 16.21; Si27 7.80 9.35 13.62; Si38 5.88 5.94 12.50; Si39 9.78 5.93 12.25", "saddle 4": "Si7 8.61 3.91 14.70; Si11 7.88 5.91 13.74; Si12 10.77 7.81 14.59; Sn23 8.29 7.79 15.60; Si27 7.87 9.67 13.75; Si38 5.85 5.85 12.48; Si39 9.71 5.89 12.24", "saddle 5": "Si7 8.68 3.87 14.53; Si11 7.84 5.85 13.72; Si12 11.06 7.82 14.95; Sn23 8.40 7.85 15.33; Si27 7.90 9.86 13.73; Si38 5.82 5.84 12.46; Si39 9.76 5.87 12.28", "saddle 6": "Si7 8.58 3.87 14.75; Si11 7.83 5.81 13.72; Si12 11.27 7.84 15.18; Sn23 8.56 7.85 15.16; Si27 7.90 9.91 13.71; Si38 5.81 5.85 12.46; Si39 9.74 5.84 12.29", "the path's end": "Si7 8.48 3.83 15.12; Si11 7.89 5.63 13.70; Si12 11.38 7.81 15.29; Sn23 8.81 7.80 14.75; Si27 7.89 9.97 13.70; Si38 5.84 5.84 12.48; Si39 9.75 5.85 12.22"}, "notes_on_the_results": {"doubts": ["In at least one state a bare dimer is flat, with opposed spins, where the clean face's are buckled. ", "The program warned of the lowest product in HSE06-D3(BJ) (dispersion reference change)."]}, "run_times": ["r²SCAN+rVV10 relaxation in our DFT code, with the learned potential PET-MAD choosing the steps, 6 runs (144 atoms): 76 to 147 s each on 16 vCPUs (AMD EPYC, Intel Xeon).", "r²SCAN+rVV10 single point in our DFT code, with a search for lower electronic states, 33 runs (144 atoms): 157 to 744 s each on 16 vCPUs (AMD EPYC, Intel Xeon).", "search for the step's paths with the learned potential PET-MAD and D3(BJ) (144 atoms): 2,809 s on 16 vCPUs (Intel Xeon).", "r²SCAN+rVV10 search for saddles and their ends in our DFT code, with the learned potential PET-MAD choosing the steps, 2 runs (144 atoms): 5,613 to 18,798 s each on 16 vCPUs (AMD EPYC).", "rev-vdW-DF2 single point in our DFT code, with a search for lower electronic states, 2 runs (144 atoms): 53 to 144 s each on 16 vCPUs (AMD EPYC, Intel Xeon).", "RPBE single point in our DFT code, with a search for lower electronic states, 2 runs (144 atoms): 45 to 72 s each on 16 vCPUs (AMD EPYC).", "HSE06-D3(BJ) single point in our DFT code, with a search for lower electronic states (144 atoms): 19 s on one H200.", "rev-vdW-DF2 single points on 8 structures in our DFT code, with a search for lower electronic states (144 atoms): 1,469 s on 16 vCPUs (AMD EPYC).", "RPBE single points on 8 structures in our DFT code, with a search for lower electronic states (144 atoms): 1,267 s on 16 vCPUs (AMD EPYC).", "HSE06-D3(BJ) single points on 8 structures in our DFT code, with a search for lower electronic states (144 atoms): 153 s on one H200.", "r²SCAN+rVV10 force constants by finite differences in our DFT code, 9 runs (144 atoms): 490 to 3,032 s each on 16 vCPUs (AMD EPYC).", "HSE06-D3(BJ) single point in our DFT code, with a search for lower electronic states (144 atoms): 22 s on one H100."]}